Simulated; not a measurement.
{"formula": "Pa3B2C4", "space_group": "Immm", "property": "Bader charges", "method": {"name": "r²SCAN, with Bader's analysis of the density", "program": "our DFT code", "known_error": "In our tests on over 100 crystals, our DFT code's and VASP's mean charges of an element differed by 0.01 e in the median, and by about 0.3 e at most, in perchlorates, where our DFT code's match a calculation with all the electrons."}, "notes": ["Sites are numbered by element in the order of the structure's list, and are given only where an element's atoms differ by 0.05 e or more.", "A Bader charge is not an oxidation state: in a salt it's usually smaller, and in an alloy it also counts how the atoms share the space.", "Our own script averages the atoms' charges, and gives any maximum of the density on a bond between two like atoms of a non-metal or metalloid to those atoms.", "Electrons between the atoms, as in an electride, count as an atom's unless the density has a maximum there.", "The values leave out spin–orbit coupling.", "The remaining notes are on the crystal's structure and ground state.", "Few compounds of Pa have been made, so a missing competing phase is likelier than usual.", "DFT can miss strong correlation in the 5f bands of protactinium, so the real states at the Fermi level may be quite different."], "structure": {"cell": {"a": 3.46, "b": 6.232, "c": 10.74}, "sites": [["Pa", "2a", 0, 0, 0], ["Pa", "4j", 0.5, 0, 0.3062], ["B", "4h", 0, 0.144, 0.5], ["C", "8l", 0, 0.2673, 0.3732]], "relaxed_in": "r²SCAN", "starting_structure": "a calculated one from the Open Quantum Materials Database"}, "values": {"mean_charges_e": {"Pa": 2.1, "B": 0.93, "C": -2.04}, "charges_of_unlike_sites_e": {"Pa1": 2.03, "Pa2": 2.13}, "mean_basin_volumes_Å3": {"Pa": 17.6, "B": 5.6, "C": 12.9}}, "ground_state": {"method": "r²SCAN", "program": "our DFT code", "energy_above_hull_meV_per_atom": 0, "magnetic_order": "none"}, "run_times": {"this_property": ["Our DFT code, r²SCAN single point with Bader charges (9 atoms, 768 k-points): 25 s on 4 vCPUs (AMD EPYC)."]}}